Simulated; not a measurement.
{"formula": "Pb3Bi2O8", "space_group": "C2/m", "property": "orbital make-up of the electronic states", "method": {"name": "r²SCAN, with Löwdin's projections of the states", "program": "our DFT code", "known_error": "In our tests on 61 crystals, our DFT code and VASP agreed within 0.05 eV on a centre and 1 point on a share nine times in ten, but another choice of orbitals often changes a share by 10 to 60% of itself, and typically moves a centre by 0.1 eV, or by 0.3 for an early metal's d and 0.7 for a metal's p."}, "notes": ["Our DFT code projects the states on free atoms' orbitals, made orthogonal by Löwdin's method, and our own script averages over energy, so counts and shares are approximate.", "A shell's centre is the mean energy of the middle 80% of its filled states, over all its element's atoms, and its marks are the means around their 10% and 90% points. Its count includes its share of the bonds, so a formally empty shell has one too.", "What a shell has below the lowest energy that is counted, as in the 2s bands of N, O and F, is left out, so its count can be short.", "Energies are from the valence-band top, and states are counted down to −12 eV, or −17 for Pb 6s and Bi 6s. A shell may have gaps between its marks, so its centre is a mean and needn't be a level. Weight in a distant band can pull a mark far out, and the centre too.", "The shares of the highest filled and the lowest empty state are means over any states that are degenerate with them. Those within 0.3 eV can differ, since a flatter band nearby can outweigh that state.", "The rest of the states lies in shells that aren't named, such as most elements' outer s, or in no orbital, as between the atoms.", "These states are calculated without spin–orbit coupling, which would split Bi 6p and Pb 6p.", "The remaining notes are on the crystal's structure and ground state.", "The gap in r²SCAN is typically 20 to 30% too narrow, by our tests."], "values": {"filled_shells": {"Pb 6s": {"electrons_per_atom": 1.3, "centre_eV": -6.82, "lower_mark_eV": -7.8, "upper_mark_eV": -1.9}, "Pb 6p": {"electrons_per_atom": 0.9, "centre_eV": -3.54, "lower_mark_eV": -5.0, "upper_mark_eV": -2.0}, "Bi 6s": {"electrons_per_atom": 1.8, "centre_eV": -8.69, "lower_mark_eV": -10.1, "upper_mark_eV": -1.2}, "Bi 6p": {"electrons_per_atom": 1.3, "centre_eV": -3.55, "lower_mark_eV": -4.9, "upper_mark_eV": -1.7}, "O 2p": {"electrons_per_atom": 4.9, "centre_eV": -2.5, "lower_mark_eV": -5.5, "upper_mark_eV": -0.9}}, "shares_within_0.3_eV_of_the_valence_band_top_percent": {"O 2p": 75, "Pb 6s": 14, "Bi 6s": 6, "Bi 6p": 2, "the rest": 2}, "shares_within_0.3_eV_of_the_conduction_band_bottom_percent": {"O 2p": 42, "Pb 6s": 27, "Bi 6p": 16, "Pb 6p": 4, "Bi 6s": 1, "the rest": 11}, "shares_of_the_highest_filled_state_percent": {"O 2p": 75, "Pb 6s": 13, "Bi 6s": 9, "Bi 6p": 2, "the rest": 2}, "shares_of_the_lowest_empty_state_percent": {"O 2p": 37, "Pb 6s": 25, "Bi 6p": 21, "Pb 6p": 5, "the rest": 12}}, "structure": {"cell": {"a": 12.191, "b": 6.483, "c": 6.132, "beta": 113.36}, "sites": [["Pb", "2a", 0, 0, 0], ["Pb", "4h", 0, 0.2604, 0.5], ["Bi", "4i", 0.27, 0, 0.848], ["O", "4i", 0.1073, 0, 0.4503], ["O", "4i", 0.4117, 0, 0.6095], ["O", "8j", 0.1344, 0.2291, 0.8686]], "relaxed_in": "r²SCAN", "starting_structure": "a calculated one from the Alexandria database"}, "ground_state": {"method": "r²SCAN", "program": "our DFT code", "energy_above_hull_meV_per_atom": 100, "magnetic_order": "none"}, "run_times": {"this_property": ["Our DFT code, r²SCAN single point with density of states (13 atoms, 5×5×5 k-mesh, 10×10×10 k-mesh for the density of states): 41 s on 16 vCPUs (Intel Xeon)."]}}